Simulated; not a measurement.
{"formula": "C4H7N8NaO3", "space_group": "P-1", "property": "band gap under pressure", "method": {"name": "r²SCAN+rVV10, from cells of slightly less and more volume with the shape and atoms relaxed, at 0 K", "program": "dft", "known_error": "In our tests of r²SCAN on nine mostly stiff crystals without moments, the gap's dE/d ln V was on average 1.0 eV from the measured one and its dE/dP 7 meV per GPa, though a soft crystal's error per GPa can be many times that."}, "notes": ["Its molecules, chains or layers are only weakly bound to one another, so the modulus, and any slope per GPa, is rough.", "The remaining notes are on the crystal's structure and ground state.", "The gap in r²SCAN+rVV10 is typically 20 to 30% too narrow, by our tests."], "caution": "The crystal's structure or ground state is in some doubt; see the notes after the results.", "values": {"gap_slope_with_pressure_meV_per_GPa": -67.7, "gap_slope_with_log_volume_eV": 1.55, "least_direct_gap_slope_with_log_volume_eV": 1.31, "hydrostatic_bulk_modulus_GPa": 22.9}, "structure": {"cell": {"a": 6.288, "b": 7.208, "c": 10.419, "alpha": 109.17, "beta": 101.6, "gamma": 94.66}, "sites": [["Na", "2i", 0.0627, 0.1878, 0.438], ["C", "2i", 0.1807, 0.7347, 0.8356], ["C", "2i", 0.1904, 0.9535, 0.8798], ["C", "2i", 0.2152, 0.6046, 0.9089], ["C", "2i", 0.2837, 0.6306, 0.055], ["O", "2i", 0.1288, 0.0288, 0.7886], ["O", "2i", 0.2497, 0.9505, 0.5161], ["O", "2i", 0.3859, 0.2798, 0.3811], ["N", "2i", 0.1106, 0.4353, 0.681], ["N", "2i", 0.1176, 0.6225, 0.6969], ["N", "2i", 0.168, 0.4224, 0.8081], ["N", "2i", 0.2625, 0.0605, 0.0144], ["N", "2i", 0.2888, 0.4797, 0.1035], ["N", "2i", 0.3512, 0.805, 0.1599], ["N", "2i", 0.3607, 0.5642, 0.241], ["N", "2i", 0.398, 0.759, 0.2747], ["H", "2i", 0.1654, 0.2811, 0.8162], ["H", "2i", 0.2648, 0.2114, 0.0447], ["H", "2i", 0.3096, 0.892, 0.4347], ["H", "2i", 0.3091, -0.0032, 0.0881], ["H", "2i", 0.3938, 0.391, 0.3472], ["H", "2i", 0.3689, 0.0471, 0.5878], ["H", "2i", 0.5355, 0.2569, 0.4044]], "relaxed_in": "r²SCAN+rVV10", "starting_structure": "a measured one from the Crystallography Open Database"}, "ground_state": {"method": "r²SCAN+rVV10", "program": "dft", "energy_above_hull_meV_per_atom": 183, "band_gap_eV": 3.79, "magnetic_order": "none"}, "notes_on_the_results": {"notes": ["With 2% less and more volume (steps of 0.02 in ln V), and the shape and atoms relaxed, the pressure changes by +0.50 and −0.42 GPa, which is a bulk modulus of 22.9 GPa. Each 1% of volume changes a by 0.66%, b by 0.13% and c by 0.26%, and the angles too.", "The r²SCAN+rVV10 gap changes by −32 meV when squeezed and by +30 meV when stretched, so dE/d ln V is 1.55 eV and dE/dP is −67.7 meV per GPa.", "The least direct gap changes by −27 meV when squeezed and by +25 meV when stretched, so its dE/d ln V is 1.31 eV and its dE/dP is −57.3 meV per GPa.", "The remaining notes are on the crystal's structure and ground state.", "The crystal's relaxation moved far from the starting structure.", "Its volume ends 9% smaller and its cell's a ends 7% shorter than in the measured structure from which it began. The calculation leaves out thermal and zero-point expansion."]}, "run_times": {"this_property": ["r²SCAN+rVV10 relaxation in a fixed cell, 11 runs (46 atoms, 96 k-points): from 20 s (1 step) to 85 s (11 steps) on 16 vCPUs (AMD EPYC), summing to 10 min.", "r²SCAN+rVV10 single point with band energies, 3 runs (46 atoms): from 14 s (24 k-points, bands at 53 k-points) to 21 s (30 k-points, bands at 77 k-points) on 16 vCPUs (AMD EPYC), summing to 51 s.", "Together these used 3.0 vCPU-hours."]}}